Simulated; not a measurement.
{"formula": "Ta3Zn2N", "space_group": "P4_132", "property": "surface energy and work function", "of": {"face": "(1 0 0)", "terminations": ["half a plane of TaN, with Zn at 0.37 Å beneath it as cut", "half a plane of TaN, with Zn at 0.37 Å beneath it as cut"]}, "method": {"name": "r²SCAN on a slab", "program": "dft", "known_error": "In our r²SCAN tests, work functions were 0.2 eV too low on average and up to 0.7 (37 faces of 16 crystals), and five elements' mean surface energies within 21% of measurement; compounds' are untested."}, "notes": ["The surface stress is rough: in our test on one face of a metal, it went from 0.8 to 1.9 N/m with the mesh and the thickness.", "The cut leaves half of one plane on each side, and a face that ends in a whole plane can have very different values.", "The cut breaks 31.1 Ta–Zn (2.86 to 2.97 Å), 16.6 Ta–Ta (2.86 to 2.94 Å), 8.3 Ta–N (2.17 Å) and 6.2 Zn–Zn (2.57 Å) bonds per nm², for the two new faces together.", "The slab's two sides end in the same planes, but their atoms may lie differently, so its energy and stress are their means, and any pair of numbers has one for each.", "The slab is bare and stoichiometric. A learned potential (PET-OMat) chose its cut and starting positions, from which r²SCAN relaxed it, with its middle held. A reconstruction may have been missed, and no other thickness was tried.", "The values leave out spin–orbit coupling."], "structure": {"cell": {"a": 6.949}, "sites": [["Ta", "12d", 0.125, 0.2068, 0.4568], ["Zn", "8c", 0.0713, 0.0713, 0.0713], ["N", "4a", 0.375, 0.375, 0.375]], "relaxed_in": "r²SCAN", "starting_structure": "a calculated one from the Alexandria database", "slab": {"atoms": 96, "thickness_A": 13.9, "surface_cell": {"a": 6.95, "b": 13.9, "gamma": 90.0}}}, "values": {"mean_surface_energy_J_per_m2": 2.84, "work_function_eV": [4.12, 4.06], "mean_tensile_surface_stress_averaged_over_directions_N_per_m": 2.3, "outer_atoms_move_out_from_slab_middle_A": [{"Ta": -0.26, "N": -0.27}, {"N": -0.33, "Ta": -0.28}]}, "ground_state": {"method": "r²SCAN", "program": "dft", "energy_above_hull_meV_per_atom": 14, "magnetic_order": "none"}, "notes_on_the_results": {"notes": ["Another cut of this face gives 2.84 J/m², as the mean of its two sides.", "Another cut of this face gives 2.83 J/m²."]}, "run_times": {"this_property": ["The learned potential PET-OMat, first guess at the structure, which DFT may not use (24 atoms): 6 s on 4 vCPUs (AMD EPYC).", "The learned potential PET-OMat, screening and relaxations of candidate slabs, 4 runs: from 37 s (at most 112 atoms, 1 face) to 80 s (at most 112 atoms, 5 faces) on 16 vCPUs, summing to 4.1 min.", "r²SCAN relaxation in a fixed cell (72 atoms, 24 k-points, cell with vacuum, 5 steps): 6 s on one H100 GPU.", "r²SCAN single point, 3 runs: from 3.0 min (72 atoms, 48 k-points, cell with vacuum) to 8.0 min (24 atoms, 612 k-points) on 4 vCPUs (AMD EPYC), summing to 16 min.", "r²SCAN relaxation in a fixed cell, 5 runs (cell with vacuum): from 43 s (72 atoms, 16 k-points, 6 steps) to 5.9 min (96 atoms, 18 k-points, 7 steps) on 16 vCPUs (AMD EPYC), summing to 13 min.", "r²SCAN single point, 8 runs: from 27 s (24 atoms, 640 k-points) to 4.8 min (96 atoms, 36 k-points, cell with vacuum) on 16 vCPUs (AMD EPYC), summing to 15 min.", "Together these used 9.6 vCPU-hours and 6 s of an H100.", "These runs were for 6 cuts of its faces together."]}}